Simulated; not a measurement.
{"formula": "ScMnCo", "space_group": "Imma", "property": "relaxed structure and formation energy", "method": {"name": "r²SCAN", "program": "dft", "known_error": "On magnetic metals in our tests, it missed measured formation enthalpies by 0.08 eV per atom and volumes by 2% on average. Its competing phases and elements may have used any of our builds. Put on one zero, their energies agreed within 0.13 meV per atom in nine of ten, but about one magnetic run in fifty ended in another state."}, "notes": ["A learned potential took the relaxation's first steps, and DFT finished it. No distortion of lower symmetry was looked for, except any that an order of spins or orbitals brings, so the crystal may be unstable against one.", "The hull is built from a list of measured and predicted phases of these elements, in the same method. Most of those were relaxed by a learned potential and then loosely by DFT, which in a few left the potential's cell as it was.", "In our tests the cohesive energies of 22 transition metals missed by 0.4 eV per atom on average, and a compound carries its elements' errors in proportion.", "The states at the Fermi level are averaged over about 0.1 eV.", "The formation energy is relative to hcp Sc (ferromagnetic in r²SCAN, unlike the real metal; the moments lower that metal by about 40 meV per Sc atom), antiferromagnetic δ-Mn (lower in r²SCAN than its usual form) and ferromagnetic fcc Co (lower in r²SCAN than its usual form).", "Our list of phases has no other structure of this formula, so none was compared.", "r²SCAN puts the magnetic metals Cr, Fe and Co too low in energy beside many of their compounds, so one that has been made can seem unstable, most of all where that element is among its competing phases. In our tests, the formation energies of CoSb, Co₂P, Zr₂Co, HfCo₂, FeGe, FeSi and Cr₃Si lay about 0.1 to 0.2 eV per atom above measured ones, but those of Pt's alloys with Cr or Fe (CrPt₃, FePt, FePt₃ and Fe₃Pt) lay about as far below.", "r²SCAN can give a metal moments that are too large, or that the real one lacks, and can choose the wrong order.", "r²SCAN's large moments on Mn made several metals' volumes over 5% too large in our tests."], "structure": {"cell": {"a": 5.283, "b": 4.976, "c": 6.862}, "sites": [["Sc", "4e", 0, 0.25, 0.6324], ["Mn", "4c", 0.25, 0.25, 0.25], ["Co", "4a", 0, 0, 0]], "relaxed_in": "r²SCAN", "before_relaxation": {"source": "a calculated one from the Alexandria database", "space_group": "Imma", "cell": {"a": 4.681, "b": 5.065, "c": 7.001}, "sites": [["Sc", "4e", 0, 0.25, 0.6215], ["Mn", "4c", 0.25, 0.25, 0.25], ["Co", "4a", 0, 0, 0]]}}, "values": {"formation_energy_eV_per_atom": -0.233, "energy_above_hull_meV_per_atom": 6, "cohesive_energy_eV_per_atom": 4.23, "band_gap_eV": 0.0, "states_at_fermi_level_per_eV_per_atom": 0.56, "unenhanced_sommerfeld_coefficient_mJ_per_K2_per_mol_of_atoms": 1.33, "density_g_per_cm3": 5.85, "volume_Å3_per_atom": 15.03, "magnetic_order": "ferrimagnetic", "kind_of_order_is_decided_in_this_method": true, "net_moment_μB_per_formula_unit": 3.65, "dimensions_of_bonding": 3, "is_polar": false, "nearest_neighbours_Å": {"Co–Co": 2.49, "Mn–Co": 2.5, "Sc–Co": 2.81}, "neighbours": {"Sc": "6 Co (2 at 2.81 and 4 at 3.06 Å), 6 Mn (4 at 2.93 and 2 at 2.94 Å) and 4 Sc (2 at 3.08 and 2 at 3.10 Å)", "Mn": "4 Co at 2.50 Å, 2 Mn at 2.64 Å and 6 Sc (4 at 2.93 and 2 at 2.94 Å) [icosahedron]", "Co": "2 Co at 2.49 Å, 4 Mn at 2.50 Å and 6 Sc (2 at 2.81 and 4 at 3.06 Å) [icosahedron]"}, "lowest_mixture_of_other_formulas": [{"formula": "ScCo", "space_group": "Pm-3m", "share_of_atoms": 0.5, "formation_energy_eV_per_atom": -0.295, "structure_is_from": "the Materials Project"}, {"formula": "Mn2Co", "space_group": "I4/mmm", "share_of_atoms": 0.25, "formation_energy_eV_per_atom": -0.227, "structure_is_from": "our own calculations"}, {"formula": "ScMn2", "space_group": "Fd-3m", "share_of_atoms": 0.25, "formation_energy_eV_per_atom": -0.138, "structure_is_by_analogy": true}], "energy_above_that_mixture_meV_per_atom": 6}, "notes_on_the_results": {"notes": ["The relaxed crystal is itself among the listed phases, one from Alexandria."]}, "run_times": {"relaxation_and_ground_state": ["The learned potential PET-OMat, first guess at the structure, which DFT may not use (6 atoms): 10 s on 4 vCPUs (AMD EPYC).", "r²SCAN single point, 5 runs (spin-polarised): from 22 s (6 atoms, 5×5×5 k-mesh) to 97 s (12 atoms, 192 k-points, light settings) on 4 vCPUs (Intel Xeon), summing to 4.6 min.", "r²SCAN relaxation, 7 runs (spin-polarised): from 8 s (6 atoms, 480 k-points, 4 steps) to 32 s (6 atoms, 480 k-points, 8 steps) on 16 vCPUs, summing to 2.1 min.", "r²SCAN single point, 11 runs (spin-polarised): from 10 s (6 atoms, 5×5×5 k-mesh) to 81 s (12 atoms, 192 k-points, light settings) on 4 vCPUs (Intel Xeon), summing to 6.8 min.", "r²SCAN single point, 8 runs (spin-polarised): from 7 s (6 atoms, 384 k-points, light settings) to 53 s (12 atoms, 500 k-points) on 16 vCPUs, summing to 2.6 min.", "r²SCAN single point with band energies (6 atoms, 10×10×10 k-mesh, bands at 371 k-points, spin-polarised): 30 s on 16 vCPUs (Intel Xeon).", "Together these used 2.2 vCPU-hours."]}}